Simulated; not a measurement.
{"formula": "KPu2O7", "space_group": "Pm", "property": "electric field gradients and quadrupole couplings", "method": {"name": "r²SCAN+U (U = 1 eV on Pu)", "program": "dft", "known_error": "In our tests on 74 crystals, none a known magnet or with a U, 83 quadrupole couplings lay typically 10% from the measured ones, but small ones can be far off, and in four salts with nearly degenerate d orbitals Fe's Mössbauer splittings were mostly 1.6 to 3 times too large."}, "notes": ["The gradients are for atoms at rest. Vzz is the tensor's principal value of largest size. A coupling is the size of eQVzz/h, for the isotope's tabulated quadrupole moment Q (Stone, IAEA, INDC(NDS)-0833, 2021). A site's number counts its element's sites in the structure's order.", "Spin–orbit coupling is left out, which can move the gradients at and beside Pu. In our tests it moved some heavy elements' by next to nothing, and Bi's in Bi₂Se₃ by over half.", "The gradients are those of the magnetic state, whose order, uneven filling of the orbitals or slight distortion can give a site a gradient or an asymmetry that the structure's symmetry forbids. Where it makes a site's atoms differ, the largest is given. An NQR line leaves out the hyperfine field of that order, which would split it.", "The remaining notes are on the crystal's structure and ground state.", "With spin–orbit coupling a gap in r²SCAN+U is usually too narrow, so it needn't be nearer the real one than the gap without.", "r²SCAN+U can choose the wrong magnetic order, or give one to a crystal that really has none.", "With a U, an order of the f orbitals can distort a crystal far more than it really does."], "caution": "Some of these results are doubtful; see the notes after them.", "structure": {"cell": {"a": 6.344, "b": 4.169, "c": 7.014, "beta": 92.56}, "sites": [["K", "1a", 0, 0, 0], ["Pu", "1b", 0.2475, 0.5, 0.6228], ["Pu", "1b", 0.4826, 0.5, 0.1901], ["O", "1a", 0.241, 0, 0.6249], ["O", "1a", 0.4882, 0, 0.1991], ["O", "1b", 0.2096, 0.5, 0.2902], ["O", "1b", 0.323, 0.5, 0.9097], ["O", "1b", 0.5165, 0.5, 0.5489], ["O", "1b", 0.7434, 0.5, 0.0975], ["O", "1b", 0.9778, 0.5, 0.6775]], "relaxed_in": "r²SCAN+U (U = 1 eV on Pu)", "starting_structure": "a calculated one from the Alexandria database"}, "values": {"sites": {"K": {"Vzz_1e21_V_per_m2": 1.54, "asymmetry": 0.29, "Vzz_axis": "at 87° to its shortest bond (to O)", "isotope": "39K", "quadrupole_coupling_size_MHz": 2.24, "highest_NQR_line_MHz": 1.14}, "Pu1": {"Vzz_1e21_V_per_m2": null}, "Pu2": {"Vzz_1e21_V_per_m2": null}, "O1": {"Vzz_1e21_V_per_m2": 6.92, "asymmetry": 0.67, "isotope": "17O", "quadrupole_coupling_size_MHz": 4.28, "highest_NQR_line_MHz": 1.2}, "O2": {"Vzz_1e21_V_per_m2": -5.95, "asymmetry": 0.9, "isotope": "17O", "quadrupole_coupling_size_MHz": 3.68, "highest_NQR_line_MHz": 0.991}, "O3": {"Vzz_1e21_V_per_m2": 4.68, "asymmetry": 0.79, "isotope": "17O", "quadrupole_coupling_size_MHz": 2.9, "highest_NQR_line_MHz": 0.793}, "O4": {"Vzz_1e21_V_per_m2": 3.19, "asymmetry": 0.77, "isotope": "17O", "quadrupole_coupling_size_MHz": 1.98, "highest_NQR_line_MHz": 0.543}, "O5": {"Vzz_1e21_V_per_m2": 4.48, "asymmetry": 0.69, "isotope": "17O", "quadrupole_coupling_size_MHz": 2.77, "highest_NQR_line_MHz": 0.772}, "O6": {"Vzz_1e21_V_per_m2": 5.38, "asymmetry": 0.34, "isotope": "17O", "quadrupole_coupling_size_MHz": 3.33, "highest_NQR_line_MHz": 0.977}, "O7": {"Vzz_1e21_V_per_m2": 5.29, "asymmetry": 0.1, "isotope": "17O", "quadrupole_coupling_size_MHz": 3.27, "highest_NQR_line_MHz": 0.98}}}, "ground_state": {"method": "r²SCAN+U", "program": "dft", "energy_above_hull_meV_per_atom": 186, "magnetic_order": "antiferromagnetic"}, "notes_on_the_results": {"notes": ["In 10²¹ V/m², Vzz comes out as +125 (asymmetry 0.05) at Pu1 and +74.7 (asymmetry 0.86) at Pu2. That isn't given as a value, since the f shell may be partly filled, and this calculation can't be relied on for which of its orbitals are filled.", "Where the asymmetry is near 1, Vzz's sign and axis say little.", "The remaining notes are on the crystal's structure and ground state.", "The crystal's relaxation began in space group Cmmm with 10 atoms in the primitive cell, and didn't keep that symmetry.", "The ground state's moments on plutonium are the spins alone, without the orbital moments that spin–orbit coupling brings. The real moments on plutonium, and their order, may be quite different, or they may vanish.", "The electrons with a U may settle in several states, and this is the lowest that a search found in this cell."]}, "run_times": {"this_property": ["r²SCAN+U single point with electric field gradients (20 atoms, 108 k-points, spin-polarised): 1.8 min on 16 vCPUs (Intel Xeon)."]}}